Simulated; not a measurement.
{"film": "amorphous In–Ga oxide (In:Ga = 1:1)", "defect": "an added water molecule", "series": "Water molecules in amorphous In–Ga oxide (In:Ga = 1:1), from site to site", "method": "Plane-wave PAW DFT in our DFT code, at the one k-point (¼, ¼, ¼) and at the film's own fixed lattice. r²SCAN found the structures, with the middle of a smooth cutoff at 330 eV in the searches and then at 540 eV. HSE06, DD-PBE0 and HISS are single points at those structures, at 510 eV. DD-PBE0 has 1/ε∞ = 0.275 of exact exchange, by the film's calculated ε∞, and HISS is a double range-separated hybrid. An even number of electrons was relaxed without spin, and then tested for a lower magnetic state in r²SCAN, but not in the hybrids. \"HSE06, relaxed\" is no single point, but has each structure converged again in HSE06. At each charge DFT relaxed starting structures about the site. Where a first round of those gave a form of the wanted sort, with an even number of electrons, a learned potential proposed more. The lowest form of that sort was taken, which needn't be the lowest in the cell. Where hops were searched, it then settled, step by step, into any lower minimum that it reaches with its charge kept, either over less than 0.2 eV or, if that minimum is no hop away, by a way no higher than its lowest hop. The film wasn't annealed about it. Only the neutral molecule was searched, whole or split into two hydroxyls. For those, each H in turn was also tried on every O within 6 Å of the chosen one, so they needn't be neighbours. The first starts lay within about 3.5 Å of the chosen O, and were followed wherever they relaxed to. No dispersion correction was added, which would lower a molecule's energy in the film. Its turning and rattling are treated as harmonic vibrations, which is crude in a wide void. A formation energy counts from the free molecule at rest. The edges are from a 2×2×2 mesh through Γ. Electrons that spread over more than a quarter of the atoms are the band's, and give no value. Atoms' charges and spins, lengths and harmonic wavenumbers are r²SCAN's, the last with all but the defect's own atoms held. A free energy adds the ideal gases, those atoms' modes and an O₂'s spin states, less the chosen O's three modes for each O of the film that those atoms include or replace, and no other change in the film's vibrations or edges. To see whether the glass itself had relaxed, each of r²SCAN's forms was undone and relaxed, which can miss a gain. A form one hop away wasn't, and may include one. It's the end of a hop that was recorded, and others may end lower. In, Ga and Zn count as bonded to O, F or N within 2.65, 2.35 and 2.5 Å, and to Cl within 0.35 more. Two anions are bonded within 2.1 Å, or 2.3 with Cl. A metal's count of O leaves out an added O₂. Its bond to O is broken or made if it passes that length by 0.15 Å on both sides. Coordinates are in Å from the middle of the defect's anions, or from the O that has most of a lone hole, as are a form's distances to the chosen site and to other forms. The film's change leaves out any atom that is added or taken out, with its bonds.", "film's_making": "The film is modelled by 8 cubic, periodic and stoichiometric cells of 180 atoms, with no surface and no hydrogen of their own. A learned potential cooled each from a melt, at 10 K/ps from 1,900 to 700 K, at no pressure. r²SCAN relaxed the cells to zero pressure, though a cube keeps a shear stress of about 1 GPa, and aged them: it put a vacancy (neutral, and +2) or a proton at each O, or a hydride beside each metal atom, relaxed, undid that and relaxed again, and kept any form that was over 0.04 eV lower with no O–O or metal–metal bond. A wider search can still find lower ones. A sputtered or ALD film isn't made so, and its structure may differ.", "known_errors": "At 30 sites of ten such defects in three compositions, r²SCAN's search was repeated with up to twice the starts and other random shakes. Of their 55 forms, 51 kept their energy within 0.05 eV. The other four differed by 0.3 to 0.5 eV (20 to 35% of r²SCAN's mean gap), two each way, so a search can miss a lower form. In cells four times as large, relaxed again in r²SCAN at the lower cutoff and with no new search, 55 formation energies moved by 0.13 eV, and 39 levels by 0.12 (root mean squares; both about 9% of that gap). Those of charged added O, of two holes and of two trapped electrons moved by up to 0.5. At the same structures, 16 r²SCAN levels differed in VASP by 0.04 eV, and 47 formation energies by 0.08 (root mean squares; 3 and 6% of that gap).", "lab_check": "No energy or level of this defect in an amorphous film was compared with a measurement, so those and their trends with composition are unchecked. In crystals, the enthalpies of making Zn(OH)₂, GaOOH and In(OH)₃ from their metals' oxides and water vapour were compared with measured ones, at 298 K and with r²SCAN's harmonic modes. HSE06's were 20% off (0.14 eV for each H₂O; a root mean square), within our bar of 0.2 eV, DD-PBE0's 19%, HISS's 18% and r²SCAN's 6%. HSE06's changes between metals were off by 97% of the measured changes (0.2 eV), which misses our bar of 50%, mostly as it binds GaOOH's water too weakly. The other hybrids' were about as far off, and r²SCAN's by 25%.", "cell": {"atoms": "In36 Ga36 O108", "side_Å": 13.26, "film's_density_g/cm³": 6.02}, "site": "cell 7, site 88, an O that was chosen beside its cell's widest void", "cell's_gap_eV": {"r²SCAN": 1.74, "HSE06": 2.77, "DD-PBE0": 3.71, "HISS": 3.72, "HSE06, relaxed": 2.83}, "charges": [{"charge": "0", "starting_structures": "173", "it_is": "two hydroxyls", "its_anions": [{"atom": "O", "its_metals_(and_how_many_O_each_has)": "Ga at 1.86 Å (5 O), In at 2.05 Å (6 O)", "Bader_charge_e": -1.31}, {"atom": "O", "its_metals_(and_how_many_O_each_has)": "In at 2.12 Å (6 O), In at 2.17 Å (6 O)", "Bader_charge_e": -1.28}], "hydrogen": [{"nearest_O_Å": 1.0, "next_O_Å": 1.57, "between_those_O_Å": 2.56, "nearest_O's_metals": "Ga at 1.86 Å (5 O), In at 2.05 Å (6 O)", "other_H_Å": 5.345, "Bader_charge_e": 0.64}, {"nearest_O_Å": 0.97, "next_O_Å": 2.02, "between_those_O_Å": 2.68, "nearest_O's_metals": "In at 2.12 Å (6 O), In at 2.17 Å (6 O)", "other_H_Å": 5.345, "Bader_charge_e": 0.62}], "from_the_chosen_site_Å": 2.51, "film's_change": {"furthest_move": "O by 1.55 Å", "move_over_0.5_Å": "3 O and 1 In", "bonds_broken": "4 In–O", "bonds_made": "2 In–O and 2 Ga–O"}, "atoms_within_3.5_Å_xyz": "O -0.60 0.49 -0.92; Ga -0.79 -0.94 0.25; O 0.79 -1.09 1.24; H 1.35 0.21 -1.38; O -0.59 -2.47 -0.75; In -0.10 2.48 -0.94; In 1.62 0.61 2.11; O -1.93 -0.90 1.72; O 1.93 0.90 -1.72; O 1.19 2.39 0.79; O -2.87 -0.84 -0.75; In -2.21 0.57 -2.28; H -2.91 -1.05 1.60", "its_own_atoms'_wavenumbers_cm⁻¹": [3669, 2963, 1212, 943, 941, 624, 501, 472, 466, 412, 178, 125], "formation_energy_eV": {"r²SCAN": -1.44, "HSE06": -1.11, "DD-PBE0": -1.15, "HISS": -1.29, "HSE06, relaxed": -1.13}, "to_add_for_a_free_energy_eV": {"against": "0.01 bar of H₂O", "100 °C": 0.84}, "lowest_form_of_the_other_sort": {"it_is": "a whole molecule", "its_anions": [{"atom": "O", "its_metals_(and_how_many_O_each_has)": "In at 2.21 Å (6 O)", "Bader_charge_e": -1.27}], "hydrogen": [{"nearest_O_Å": 1.047, "next_O_Å": 1.45, "between_those_O_Å": 2.49, "nearest_O's_metals": "In at 2.21 Å (6 O)", "other_H_Å": 1.611, "Bader_charge_e": 0.64}, {"nearest_O_Å": 0.978, "next_O_Å": 1.77, "between_those_O_Å": 2.74, "nearest_O's_metals": "In at 2.21 Å (6 O)", "other_H_Å": 1.611, "Bader_charge_e": 0.6}], "from_the_chosen_site_Å": 2.8, "film's_change": {"furthest_move": "O by 0.19 Å"}, "its_own_atoms'_wavenumbers_cm⁻¹": [3418, 2227, 1642, 1140, 965, 732, 383, 288, 235], "formation_energy_eV": {"r²SCAN": -0.88, "HSE06": -0.57, "DD-PBE0": -0.6, "HISS": -0.68, "HSE06, relaxed": -0.57}, "to_add_for_a_free_energy_eV": {"against": "0.01 bar of H₂O", "100 °C": 0.84}}}], "two_hydroxyls_over_the_whole_molecule_eV": {"r²SCAN": -0.55, "HSE06": -0.54, "DD-PBE0": -0.55, "HISS": -0.6, "HSE06, relaxed": -0.56}, "notes": ["At charge 0, the film doesn't go back once the defect is undone, but in r²SCAN stays 0.14 eV over where it began."], "note_on_the_runs": "A run of rough relaxations has up to four, with the time of all and the steps of the longest.", "run_times": ["rough r²SCAN relaxations of a search, in our DFT code, 47 runs (180 to 183 atoms): 97 to 3,158 s each on 4 vCPUs (AMD EPYC, Intel Xeon).", "relaxations with a learned potential, and not DFT (183 atoms): 9 s on one shared H100.", "r²SCAN relaxation and single point, in our DFT code, 3 runs (180 to 183 atoms): 270 to 679 s each on 8 vCPUs (Intel Xeon).", "single points in HSE06, DD-PBE0, HISS, with the search for lower states, in our DFT code, 2 runs (183 atoms): 64 to 68 s each on one H100.", "HSE06 relaxation and single point, in our DFT code, 2 runs (183 atoms): 25 to 39 s each on one H100.", "r²SCAN force constants by finite differences, in our DFT code, 3 runs (180 to 183 atoms): 347 to 1,221 s each on 8 vCPUs (AMD EPYC, Intel Xeon).", "the molecule H₂O in each method, with its modes, in our DFT code (3 atoms): 227 s on 8 vCPUs (AMD EPYC).", "rough r²SCAN relaxations of a search, in our DFT code (180 atoms): 55 s on 8 vCPUs (AMD EPYC).", "r²SCAN relaxation and single point, in our DFT code (180 atoms): 15 s on one H200.", "single points in HSE06, DD-PBE0, HISS, with the search for lower states, in our DFT code (180 atoms): 53 s on one H200.", "HSE06 relaxation and single point, in our DFT code (180 atoms): 26 s on one H200.", "single points in r²SCAN, HSE06, DD-PBE0, HISS, with the search for lower states, in our DFT code (180 atoms): 165 s on one H100.", "single points in HSE06, with the search for lower states, in our DFT code (180 atoms): 39 s on one H200."]}